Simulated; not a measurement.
{"fragment": "MoO2F2", "formula": "MoO2F2", "covered_by": "Zn*, 16 in the cell, or 14.3 a nm²", "face": "Mo(110)", "about": "Part of a network of reactions for the thermal atomic layer deposition of Mo on itself. The slab was cut from the crystal at rev-vdW-DF2's lattice (a = 3.149 Å), and is 6.7 Å thick, with its lowest 50% of atoms held. In rev-vdW-DF2's tests of this slab with Cl, CO and an adatom, a finer k-mesh than the energies' moved an energy of adsorption by up to 0.03 eV (1.5%), a wider cell (where the site was the same) by 0.02 eV (0.8%), and more held layers by 0.02 eV (0.9%), where the percentages are of those energies' mean size. ", "method": "Plane-wave PAW DFT in our DFT code. rev-vdW-DF2 made the structures and vibrations, from starts that learned potentials proposed, and r²SCAN+rVV10, optB88-vdW and RPBE are single points on those structures. optB88-vdW is close kin to rev-vdW-DF2, so their agreement shows little. RPBE has no dispersion, so it binds large fragments too weakly, to the slab and to each other. A star marks what is adsorbed. Energies are electronic, with no zero-point energy unless they say so. PET-MAD ran with D3 dispersion. The slab is Mo64, with its lowest 32 atoms held, in a cell of 1.12 nm² by 25 Å, with a dipole correction. Its k-mesh is 2×2 shifted for structures and 3×3 for energies, which are extrapolated from a Gaussian smearing of 0.2 eV. Each energy had a search for lower electronic states. rev-vdW-DF2's also tested for a magnet, and the other methods have spin only where it found one. In a bond or a structure the slab's atoms are marked (s) and the layer's (l), and z is from the slab's highest atom under the layer alone. Atoms count as bonded within 1.22 times the sum of their covalent radii plus 0.1 Å, and hollows of different stacking aren't told apart. Wavenumbers are with the slab held still, so by the reduced mass the stretch of a bond to one of its atoms is too low, by up to about half where that atom is much the lighter. The layer is held still too, so the stretch of a heavy atom's bond to one of its light atoms can be several times too low. The layer serves as the surface. Its atoms stay near their places in the lowest arrangement found in which all touch the slab, and none of the slab's moves by over about 1.8 Å. Each energy is taken against that layer alone. Whatever the equation names is added to the whole layer. Whether such a layer would form, or last at a process's temperature, isn't tested here.", "the_layer_alone_in_rev-vdW-DF2": {"copies_by_their_bonds": {"Zn to 4 Mo": 16}, "contacts_of_bonding_length_between_copies": {"Zn–Zn": 32}}, "known_errors": ["Against 9 binding energies of H, O and small molecules on Ru, Rh and Ir, derived from measurements, the mean absolute error was 0.33 eV (29% of the mean size) in rev-vdW-DF2, 0.49 (43%) in r²SCAN+rVV10, 0.33 (29%) in optB88-vdW and 0.29 (25%) in RPBE. In rev-vdW-DF2, all of them were too strong. RPBE's error is mostly that of NH₃ and two alkanes, which it binds too weakly or not at all. In rev-vdW-DF2, 7 differences between them of over 0.2 eV (0.61 on average) were 25% off, and 100% had the right sign. So rev-vdW-DF2 missed our pass mark (0.2 eV and 25%, with differences under 50% off and 85% right in sign). Trends between faces are barely tested. No measured case had a halogen, a precursor or a large ligand, or was on Mo or a compound.", "In all 26 whole reactions that were checked against tabulated enthalpies (of metal halides, carbonyls and RuO₄), all four methods put the way from the gaseous precursor to the film too far uphill, by a mean 1.6 to 1.9 eV a molecule (47% to 57% of the mean size). Their spread doesn't show this error, and how it's shared among the steps is unknown.", "That check is of clean faces. Among spectators only two values were checked, water's binding among O on Ru and CO's barrier to burning among O on Rh (with 0.44 of a layer, against the measured 0.5), and the mean absolute error was 0.18 eV (20% of the mean size) in rev-vdW-DF2, 0.33 (37%) in r²SCAN+rVV10, 0.18 (21%) in optB88-vdW and 0.27 (30%) in RPBE. These are too few for a pass.", "A lower arrangement may exist. A fragment that is no step's reactant has seldom had such a start.", "Of 161 random states and tops on covered faces, a search twice as long from another seed found one lower by over 0.1 eV for 29 (18%), by 1.12 eV at most, and only a higher one for 25. It found one for 1 of the 2 that had none.", "In 14 random cases with no spin in the narrower cells, VASP's r²SCAN+rVV10 gave the saddles' heights over their two ends within 0.008 eV of this program's on average (1.0% of their mean size), and 0.04 eV at worst."], "search": "The learned potential PET-MAD relaxed 112 starts, and then 96 changes to the lowest. The starts brought the free molecule down onto the layer, and as that could bond its centre to the surface, 72 more were docked. Another learned potential relaxed the lowest again, with more starts. DFT relaxed 5 of the proposed structures.", "reaction": "MoO2F2(g) → MoO2F2*", "its_energy_eV": {"covered": {"rev-vdW-DF2": -1.12, "r²SCAN+rVV10": -1.67, "optB88-vdW": -1.25, "RPBE": 0.04, "range": "1.71 eV, 168% of their mean size (0.55 eV without RPBE)", "signs": "differ, but only by RPBE's"}, "clean": {"rev-vdW-DF2": -4.05, "r²SCAN+rVV10": -4.54, "optB88-vdW": -4.08, "RPBE": -2.51}}, "rise_from_the_clean_face_eV": {"rev-vdW-DF2": 2.93, "r²SCAN+rVV10": 2.87, "optB88-vdW": 2.84, "RPBE": 2.55, "range": "0.38 eV, 14% of their mean size (0.09 eV without RPBE)", "signs": "agree"}, "in_rev-vdW-DF2": {"bonded": "Mo to 3 Zn; F to 1 Zn; O to 1 Zn (×2)", "bonded_on_the_clean_face": "Mo to 4 Mo; O to 3 Mo (×2)", "bonds_to_the_slab_Å": {"Mo1–Zn(l)": [2.71, 3.0, 3.2], "F3–Zn(l)": [2.06], "O4–Zn(l)": [2.05], "O5–Zn(l)": [2.02]}, "own_bonds_Å": {"Mo1–F2": 1.86, "Mo1–F3": 2.06, "Mo1–O4": 1.76, "Mo1–O5": 1.77}, "bader_charge_e": -1.05, "bader_charges_e": {"Mo1": 2.14, "F2": -0.59, "F3": -0.72, "O4": -0.95, "O5": -0.92}, "work_function_eV": {"the_layer_alone": 4.59, "with_it": 5.12}, "wavenumbers_cm-1": "61 64 92 113 137 158 219 287 290 325 332 401 663 774 820", "structure_Å": "Mo1 0.00 0.00 4.51; F2 0.24 0.86 6.14; F3 -1.55 1.32 4.19; O4 1.53 -0.81 4.17; O5 -1.14 -1.31 4.20; Zn(l) 0.72 1.29 2.24; Zn(l) 1.72 -1.44 2.23; Zn(l) -1.22 -1.46 2.19; Zn(l) -2.13 1.28 2.21"}, "doubts": ["Some of these results are doubtful; see the notes after them."], "notes_on_the_results": {"doubts": ["On PET-MAD 37 of 112 starts of MoO2F2* on the clean face broke up, so it may split as it lands. Its state is only the lowest that stayed whole."]}, "run_times": ["a search for a fragment's layers with the learned potential PET-MAD (89 atoms): 1,170 s on 16 vCPUs (AMD EPYC).", "anneals by molecular dynamics, and relaxations with a learned potential, and not DFT (80 atoms): 114 s on one shared H100.", "relaxations with a learned potential, and not DFT, 2 runs (80 to 85 atoms): 1 to 26 s each on one shared H100.", "rev-vdW-DF2 relaxation of a slab in our DFT code, 6 runs (80 to 85 atoms): 41 to 595 s each on 16 vCPUs (AMD EPYC, Intel Xeon).", "rev-vdW-DF2 single point on a slab in our DFT code, with a search for lower electronic states, 5 runs (80 to 85 atoms): 25 to 456 s each on 16 vCPUs (AMD EPYC).", "a search for a fragment's poses with the learned potential PET-MAD (85 atoms): 991 s on 16 vCPUs (AMD EPYC).", "r²SCAN+rVV10 single point on a slab in our DFT code, with a search for lower electronic states, 2 runs (80 to 85 atoms): 216 to 356 s each on 16 vCPUs (AMD EPYC, Intel Xeon).", "optB88-vdW single point on a slab in our DFT code, with a search for lower electronic states, 2 runs (80 to 85 atoms): 76 s each on 16 vCPUs (AMD EPYC, Intel Xeon).", "RPBE single point on a slab in our DFT code, with a search for lower electronic states, 2 runs (80 to 85 atoms): 56 to 204 s each on 16 vCPUs (AMD EPYC, Intel Xeon).", "rev-vdW-DF2 force constants of an adsorbate by finite differences in our DFT code (85 atoms): 461 s on 16 vCPUs (AMD EPYC)."]}